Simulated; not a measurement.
{"formula": "CeIrIn", "space_group": "P-62m", "property": "magnetic moments under pressure", "method": {"name": "r²SCAN, from cells of slightly less and more volume with the shape and atoms relaxed, at 0 K", "program": "dft", "known_error": "In our tests of r²SCAN on three strongly magnetic metals, the net moment's fall with pressure was within 12% of the measured one in two of them, but three times too small in YFe₂, and in 29 crystals whose d ln m/d ln V was 1 or more, another meta-GGA found no magnetic order in half, and typically differed by a factor of two in the rest."}, "notes": ["The values leave out spin–orbit coupling.", "The remaining notes are on the crystal's structure and ground state.", "r²SCAN leaves the 4f electron of trivalent Ce at the Fermi level, which can make an insulator a metal. A partly filled 4f shell has several states in r²SCAN, and a calculation can end in one that is up to 0.1 eV per atom above the lowest."], "caution": "Some of these results are doubtful; see the notes after them.", "structure": {"cell": {"a": 7.535, "c": 4.002}, "sites": [["Ce", "3f", 0.4129, 0, 0], ["Ir", "1a", 0, 0, 0], ["Ir", "2d", "1/3", "2/3", 0.5], ["In", "3g", 0.7496, 0, 0.5]], "relaxed_in": "r²SCAN", "starting_structure": "a calculated one from the Materials Project"}, "values": {"log_moment_slope_with_log_volume": 9.59, "hydrostatic_bulk_modulus_GPa": 108}, "ground_state": {"method": "r²SCAN", "program": "dft", "energy_above_hull_meV_per_atom": 0, "magnetic_order": "antiferromagnetic", "kind_of_order_is_decided_in_this_method": false}, "notes_on_the_results": {"notes": ["With 2% less and more volume (steps of 0.02 in ln V), and the shape and atoms relaxed, in the same magnetic order, the pressure changes by +2.25 and −2.06 GPa, which is a bulk modulus of 108 GPa. Each 1% of volume changes a by 0.29% and c by 0.42%.", "The integral of the spin density's size, which is 0.19 μB per atom, changes by −23.05% when squeezed and by +15.29% when stretched, so d ln m/d ln V is 9.59.", "Its elastic constants didn't settle whether the structure is mechanically stable, and these results are for it with its symmetry kept.", "The remaining notes are on the crystal's structure and ground state.", "The magnetic order is undecided, since the lowest states are too close to rank with confidence. DFT often gives a metal weak moments that the real one lacks, so this one's may not be real.", "Spin–orbit coupling takes the ground state's largest spin moment from 0.45 to 0.26 μB."]}, "run_times": {"this_property": ["r²SCAN relaxation in a fixed cell, 8 runs (18 atoms, 245 k-points, spin-polarised): from 6.2 min (3 steps) to 9.2 min (5 steps) on 16 vCPUs (AMD EPYC), summing to 60 min."]}}